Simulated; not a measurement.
{"material": "P6₃/mmc Zr₂InN(0001) on Pm-3m RuAl(110)", "family": "joints between two conductors", "design": {"substrate": "RuAl", "film": "Zr2InN", "fit": 1}, "method": "One abrupt interface between two stoichiometric slabs in vacuum, at 0 K, with the film strained to the substrate. Indices are on the axes of each space group's standard setting. Each crystal was relaxed beforehand in r²SCAN+rVV10 in VASP. The learned potential PET-MAD ranked its faces and endings, and with D3 chose the arrangement, and but for magnetic metals and some other magnets set the film's thinning and inner displacements and each slab's far face, which DFT holds as they are. r²SCAN+rVV10 in our DFT code (PAW, 480 eV, dipole correction) relaxed up to 6 Å on each side of the interface, and the same atoms of each slab alone, for up to three pairs of endings. The values are those of the pair with the highest work of separation less the cost of its two cuts, which is the potential's less what the bare slabs gain in DFT.", "check_against_measurements": {"summary": "The works were compared with published values for 30 pairs. The 6 pairs of solid elements, whose values rest on estimated surface energies, were 0.27 J/m² off (root mean square), but the 24 of a metal on a carbide, nitride or boride, mostly measured as liquid drops and then raised by 28% (the median by which the solid metals' calculated surface energies exceed their liquids' measured surface tensions), were 1.3 J/m² too high on average, and their differences hardly beat predicting none (1.15 against 1.26 J/m²). The work functions of 41 faces, nearly all of elements, were 0.31 eV off, and 0.11 eV too low on average. Works between other compounds, and the distance, are unchecked. About a fifth of the library was added after this comparison: most of its magnets, ordered alloys and semimetals, every crystal of over 24 atoms, and those with Pr, Nd or a noble gas.", "properties": {"work of separation": {"bar": "missed, with an error in a change of 1.18 J/m², against a bar of 0.45 and 1.44 for predicting no change", "least_change_taken_as_resolved": "1.45 J/m²"}, "contact potential": {"bar": "missed, with an error in a change of 0.41 eV, against a bar of 0.30 and 0.82 for predicting no change", "least_change_taken_as_resolved": "0.45 eV"}}}, "warnings": ["Nothing tests how far the two crystals would react in time, or whether this interface could be grown. Other faces, endings or oxygen contents can give very different values."], "substrate": {"formula": "RuAl", "space_group": "Pm-3m", "lattice_lengths_A": [2.979, 2.979, 2.979], "face": "(110)", "cells_in_the_ending": 1, "outer_planes_before_relaxing": "RuAl, RuAl at 2.1 Å", "on_the_relaxed_bare_face": "each element's outermost atom lies at a depth of 0.0 Å for Ru and 0.0 Å for Al", "bare_work_function_eV": 4.82}, "film": {"formula": "Zr2InN", "space_group": "P6_3/mmc", "lattice_lengths_A": [3.285, 3.285, 14.876], "face": "(0001)", "cells_in_the_ending": 1, "outer_planes_before_relaxing": "Zr, N at 1.3 Å, Zr at 2.5 Å", "on_the_relaxed_bare_face": "each element's outermost atom lies at a depth of 0.0 Å for Zr, 1.2 Å for N and 4.8 Å for In", "note": "The lattice lengths are the unstrained crystal's, and the bare levels the strained film's.", "bare_work_function_eV": 4.67}, "fit": "5 cells of Zr₂InN(0001) on 4 of RuAl(110), with [1-100] along [001], in 50.2 Å² and 88 atoms; the film is strained by +4.7% and +2.6% in the plane and −2.7% along its normal", "values": {"work_of_separation_J_per_m2": 4.88, "shortest_distance_across_A": 2.7, "contact_potential_eV": -0.15}, "standard_errors": {}, "definitions": {"work_of_separation_J_per_m2": "The energy to part the interface into two relaxed slabs, with the film still strained.", "shortest_distance_across_A": "The shortest distance between an atom of the substrate and one of the film.", "contact_potential_eV": "The film's work function less the substrate's, on the bare faces that join."}, "search": ["the learned potential PET-MAD, with D3's dispersion, relaxed 32 placings of 2 pairs of endings, and has a work of separation of 4.85 J/m² for this one", "RuAl ends, before relaxing and in one cell of its face, in RuAl, RuAl at 2.1 Å", "Zr₂InN ends, before relaxing and in one cell of its face, in Zr, N at 1.3 Å, Zr at 2.5 Å"], "other_endings": [], "bonding": "shortest distance across 2.70 Å (Zr–Ru, the film's atom first); contacts within 1.17 times their covalent radii and 0.7 Å of both atoms' shortest: Zr–Ru 19.9 per nm² at 2.70–3.26 Å, Zr–Al 12.0 per nm² at 2.76–3.21 Å", "structure": {"cell_A": [[-5.957, 0.0, 0.0], [-2.979, -8.425, 0.0], [0.0, 0.0, 38.4]], "symbols": "Ru Al Ru Al Ru Al Ru Al Ru Al Ru Al Ru Al Ru Al Ru Al Ru Al Ru Al Ru Al Ru Al Ru Al Ru Al Ru Al Ru Al Ru Al Ru Al Ru Al Ru Al Ru Al Ru Al Ru Al In Zr N Zr In Zr N Zr In Zr N Zr In Zr N Zr In Zr N Zr In Zr N Zr In Zr N Zr In Zr N Zr In Zr N Zr In Zr N Zr", "substrate_atoms": 48, "positions_from_the_learned_potential_A": [[-5.95, -2.11, 6.71], [-4.46, -4.22, 6.75], [-5.96, -4.22, 8.82], [-4.47, -2.11, 8.78], [-5.96, -2.11, 10.89], [-4.47, -4.21, 10.9], [-5.95, -4.21, 13.0], [-4.47, -2.1, 12.97], [-5.94, -2.1, 15.06], [-4.47, -4.21, 15.14], [-6.01, -4.22, 17.34], [-4.47, -2.16, 17.1], [-2.98, -2.11, 6.71], [-7.44, -4.22, 6.75], [-2.98, -4.22, 8.82], [-1.49, -2.11, 8.78], [-2.98, -2.11, 10.89], [-7.45, -4.21, 10.9], [-2.98, -4.21, 13.0], [-1.49, -2.11, 12.98], [-2.99, -2.11, 15.07], [-7.45, -4.21, 15.1], [-2.92, -4.21, 17.36], [-1.48, -2.06, 16.98], [-5.95, -6.32, 6.71], [-1.49, -0.0, 6.75], [-2.98, -0.0, 8.82], [-4.47, -6.32, 8.78], [-5.96, -6.32, 10.89], [-1.49, -0.0, 10.9], [-2.98, -0.0, 13.0], [-4.47, -6.32, 12.97], [-5.94, -6.32, 15.06], [-4.47, -8.42, 15.13], [-2.99, -0.01, 17.38], [-4.47, -6.26, 17.09], [-2.98, -6.32, 6.71], [-4.46, -0.0, 6.75], [-5.96, -0.0, 8.82], [-7.44, -6.32, 8.78], [-2.98, -6.32, 10.89], [-4.47, -0.0, 10.9], [-5.96, -0.0, 13.0], [-7.45, -6.32, 12.98], [-2.99, -6.32, 15.06], [-4.47, -0.01, 15.13], [-3.0, -8.42, 17.38], [-7.44, -6.37, 16.98], [-8.54, -7.56, 31.69], [-4.57, -0.81, 29.24], [-6.55, -7.55, 28.06], [-8.54, -7.55, 26.86], [-4.55, -0.81, 24.44], [-8.54, -7.55, 22.06], [-6.55, -7.55, 20.89], [-4.51, -0.72, 19.6], [-2.58, -0.82, 31.69], [-1.59, -2.5, 29.24], [-0.6, -0.81, 28.06], [-2.58, -0.81, 26.86], [-1.58, -2.5, 24.44], [-2.59, -0.83, 22.06], [-0.6, -0.83, 20.89], [-1.57, -2.55, 19.66], [-2.58, -4.19, 31.69], [-7.55, -5.87, 29.24], [-6.55, -4.18, 28.06], [-2.58, -4.18, 26.86], [-7.53, -5.87, 24.44], [-2.61, -4.19, 22.05], [-6.55, -4.19, 20.89], [-7.53, -5.82, 19.66], [-5.56, -2.5, 31.69], [-4.57, -4.18, 29.24], [-3.57, -2.5, 28.06], [-5.56, -2.5, 26.86], [-4.55, -4.18, 24.44], [-5.55, -2.51, 22.02], [-3.57, -2.49, 20.84], [-4.49, -4.19, 19.52], [-5.56, -5.87, 31.69], [-4.57, -7.55, 29.24], [-3.57, -5.87, 28.06], [-5.56, -5.87, 26.86], [-4.55, -7.55, 24.44], [-5.55, -5.87, 22.03], [-3.57, -5.88, 20.84], [-4.52, -7.66, 19.61]], "relaxed_positions_A": [[-5.95, -2.11, 6.71], [-4.46, -4.22, 6.75], [-5.96, -4.22, 8.82], [-4.47, -2.11, 8.78], [-5.96, -2.11, 10.89], [-4.47, -4.21, 10.9], [-5.95, -4.22, 13.01], [-4.47, -2.11, 12.96], [-5.93, -2.11, 15.07], [-4.46, -4.21, 15.18], [-6.02, -4.22, 17.35], [-4.46, -2.17, 17.13], [-2.98, -2.11, 6.71], [-7.44, -4.22, 6.75], [-2.98, -4.22, 8.82], [-1.49, -2.11, 8.78], [-2.98, -2.11, 10.89], [-7.45, -4.21, 10.9], [-2.98, -4.21, 13.01], [-1.49, -2.11, 12.98], [-3.0, -2.11, 15.06], [-7.45, -4.21, 15.11], [-2.89, -4.22, 17.38], [-1.48, -2.06, 16.98], [-5.95, -6.32, 6.71], [-1.49, -0.0, 6.75], [-2.98, -0.0, 8.82], [-4.47, -6.32, 8.78], [-5.96, -6.32, 10.89], [-1.49, -0.0, 10.9], [-2.98, -0.0, 13.01], [-4.46, -6.32, 12.97], [-5.94, -6.32, 15.06], [-4.47, -8.43, 15.15], [-2.99, -0.03, 17.41], [-4.46, -6.26, 17.12], [-2.98, -6.32, 6.71], [-4.46, -0.0, 6.75], [-5.96, -0.0, 8.82], [-7.44, -6.32, 8.78], [-2.98, -6.32, 10.89], [-4.47, -0.0, 10.9], [-5.96, -0.0, 13.01], [-7.45, -6.32, 12.98], [-2.99, -6.32, 15.06], [-4.47, 0.0, 15.15], [-3.0, -8.4, 17.41], [-7.44, -6.37, 16.98], [-8.55, -7.56, 31.74], [-4.57, -0.82, 29.29], [-6.56, -7.56, 28.12], [-8.54, -7.55, 26.91], [-4.56, -0.82, 24.49], [-8.56, -7.55, 22.09], [-6.55, -7.54, 20.93], [-4.51, -0.7, 19.64], [-2.59, -0.82, 31.74], [-1.6, -2.5, 29.29], [-0.6, -0.82, 28.12], [-2.59, -0.81, 26.91], [-1.58, -2.5, 24.49], [-2.6, -0.82, 22.08], [-0.59, -0.83, 20.92], [-1.59, -2.54, 19.69], [-2.59, -4.19, 31.74], [-7.55, -5.87, 29.29], [-6.56, -4.19, 28.12], [-2.59, -4.18, 26.91], [-7.54, -5.87, 24.49], [-2.6, -4.18, 22.08], [-6.55, -4.19, 20.91], [-7.55, -5.83, 19.69], [-5.57, -2.5, 31.74], [-4.57, -4.19, 29.29], [-3.58, -2.5, 28.12], [-5.57, -2.5, 26.91], [-4.56, -4.19, 24.49], [-5.55, -2.5, 22.05], [-3.58, -2.49, 20.88], [-4.48, -4.19, 19.57], [-5.57, -5.87, 31.74], [-4.57, -7.56, 29.29], [-3.58, -5.87, 28.12], [-5.57, -5.87, 26.91], [-4.56, -7.56, 24.49], [-5.55, -5.86, 22.04], [-3.58, -5.88, 20.88], [-4.51, -7.68, 19.64]], "largest_force_eV_per_A": 0.011}, "run_times": ["structure search with the learned potential PET-MAD and D3 (88 atoms): 92 s on 16 vCPUs (AMD EPYC).", "r²SCAN+rVV10 relaxation of a slab in our DFT code, 3 runs (40 to 88 atoms): 59 to 136 s each on 16 vCPUs (Intel Xeon).", "r²SCAN+rVV10 single point of a slab in our DFT code, 3 runs (40 to 88 atoms): 41 to 268 s each on 16 vCPUs (Intel Xeon)."]}